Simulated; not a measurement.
{"material": "amorphous SiO₂/largely crystalline HfO₂ with an oxide layer of 50% Ge and 50% Nb", "family": "dipole layers between amorphous silica and largely crystalline hafnia", "design": {"dopant": "Nb", "codopant": "Ge", "share": 50}, "added_cations_1e14_per_cm2": {"Ge": 3.63, "Nb": 3.63}, "method": "Learned potentials made this structure. NEP89 quenched the two films, and PET-MAD relaxed them, and then, with every mass set to 25 u, melted the middle of the stack at 5000 K, held it at 3200 K for 4.5 ps, cooled it to 1400 K in 9 ps and then to 100 K, and relaxed it. r²SCAN at 500 eV (PAW, Γ point, dipole correction) then relaxed it for up to 12 steps, towards 0.12 eV/Å. Atoms tagged 0 stayed where the potentials put them, and those tagged 2 moved as one body. The undoped stacks' and crystalline oxides' values were calculated beforehand in the DFT code, with the same PAW files. A threshold shift is the vacuum step of a blank, which is the same stack with a layer of HfO₂, less this stack's.", "check_against_measurements": "This method missed its check: for six elements, differences between mean shifts were 0.32 V off, where 0.25 was allowed and predicting no change gives 0.44. That supports a large change's direction, and not its size. The other quantities are unchecked. No measured shift was compared for Ge. No measured shift was compared for Nb.", "limits": "There is no silicon channel, gate metal or fixed charge, and the layer was put at the interface by hand. The potentials have no explicit long-range electrostatics. PET-MAD's energies favour large dipoles more than r²SCAN's do, so it probably exaggerates differences between layers. The slab's free faces can set its gap. The melt's height is fixed by an assumed volume for each oxide, which the added thickness mostly repeats.", "note": "This is one small glass. Its step scatters from glass to glass by 0.6 to 1.2 V, depending on the layer, so only the mean of many is a prediction. A state's shares are as the DFT code divides it among the atoms, and another division would give other shares.", "zero_of_the_shifts": "The blank only adds HfO₂ to HfO₂, which should shift nothing, yet its vacuum step lies 0.26 ± 0.05 V from that of the stack with no layer, for an unknown cause. So the zero of these shifts is unsure by about that much, and those from the blank were mostly more negative than the measured ones. This layer's mean shift is negative from the blank and positive from the stack with no layer, so the calculation doesn't show which way it moves a threshold.", "threshold_shift_of_all_cells_V": {"mean": -0.135, "standard_error": 0.064, "cells": 125, "mean_from_the_stack_with_no_layer": 0.124}, "r2SCAN": {"vacuum_step_hafnia_less_silica_eV": -0.968, "slab_gap_eV": 2.909, "highest_filled_state_shares": {"O": 0.95, "Si": 0.0, "Hf": 0.05, "Nb": 0.0, "Ge": 0.0}, "lowest_empty_state_shares": {"O": 0.31, "Si": 0.0, "Hf": 0.03, "Nb": 0.63, "Ge": 0.03}, "threshold_shift_V": -0.039, "largest_force_left_eV_per_angstrom": 0.089, "dopants": {"Ge": {"effective_coordination_number": 4.19, "oxygen_bond_angstrom": 1.772, "share_of_its_oxygens_on_Si": 0.24, "share_of_its_oxygens_on_Hf": 0.59}, "Nb": {"effective_coordination_number": 4.87, "oxygen_bond_angstrom": 1.937, "share_of_its_oxygens_on_Si": 0.2, "share_of_its_oxygens_on_Hf": 0.6}}, "Si_O_Si_bridges": 44, "oxygens_on_one_Si": 8, "O_O_bonds": 0}, "structure_from_the_learned_potentials": {"cell_angstrom": [10.5, 10.5, 30.0], "elements": "O Si O Si O O O O O O Si O Si O O O O Si O Si O O O Si O O Si O O O O Si Si Si O O Si O Si O O O O O O O Si Si Si O Si O Si Si O Si O O O O Si O Si Si O O O O O O Si O O Hf O O Hf Hf Hf Hf O Hf O O Hf O Hf Hf Hf Hf O Hf O O O Hf O O Hf Hf O O O O O O O O O O O Hf Hf O O O O O Hf O Hf Hf O Hf Hf O O O Hf O O O O O O O Hf O O O O O O O Nb Ge O O O Nb O O O O O O Nb Ge O O Nb O Ge Ge O O O O O O", "tags": "01110011101001001010010001100110000011100011000111010000011110111111101121121222211212222111122112211222212212121121222121121112222112111112121111111111111111111111111111", "positions_angstrom": [[3.092, 1.121, 7.848], [0.667, 9.345, 10.663], [5.241, 5.54, 10.189], [6.096, 8.727, 11.305], [2.183, 6.984, 6.057], [3.866, 6.94, 8.097], [1.606, 2.222, 9.865], [9.122, 5.307, 16.489], [3.438, 8.737, 13.542], [9.058, 6.115, 8.766], [3.144, 8.0, 12.146], [5.565, 9.463, 7.69], [1.804, 0.98, 8.813], [9.898, 3.683, 10.225], [3.583, 2.873, 6.034], [0.832, 9.074, 6.695], [8.534, 1.5, 10.502], [8.568, 6.41, 7.256], [1.702, 10.153, 9.712], [7.041, 9.083, 8.251], [3.903, 4.361, 8.331], [5.763, 7.294, 14.352], [1.005, 6.893, 8.368], [4.42, 4.039, 6.817], [9.868, 6.897, 6.366], [2.672, 6.445, 12.478], [6.764, 0.406, 13.438], [9.535, 0.22, 5.687], [8.294, 2.97, 8.316], [0.036, 2.07, 12.132], [4.521, 8.185, 11.245], [8.001, 0.454, 6.22], [0.483, 0.132, 6.422], [3.167, 1.306, 6.243], [6.786, 10.088, 5.482], [8.024, 4.979, 6.633], [9.126, 6.544, 15.404], [7.069, 7.712, 12.112], [5.902, 4.504, 11.272], [7.524, 7.674, 7.497], [7.779, 2.079, 6.041], [0.487, 0.898, 7.869], [6.799, 8.924, 9.85], [6.386, 5.314, 12.572], [7.997, 10.326, 7.749], [5.934, 3.531, 7.023], [3.774, 6.914, 6.453], [8.445, 3.018, 9.91], [0.683, 2.996, 10.967], [1.766, 8.564, 11.545], [7.532, 3.424, 6.965], [4.38, 9.408, 15.941], [3.947, 5.738, 9.204], [5.308, 9.598, 6.092], [4.627, 8.132, 5.741], [0.841, 7.464, 6.844], [4.285, 0.281, 5.675], [5.656, 1.498, 13.884], [6.123, 10.093, 12.183], [10.135, 10.141, 11.616], [9.331, 1.02, 11.841], [4.343, 5.45, 5.989], [10.338, 6.834, 9.498], [1.766, 5.639, 11.381], [7.174, 3.777, 10.576], [0.306, 6.19, 10.91], [1.478, 8.687, 15.952], [1.567, 4.095, 11.759], [8.236, 0.953, 13.02], [1.712, 0.873, 5.61], [6.827, 6.658, 13.32], [4.103, 2.148, 16.539], [3.751, 3.102, 22.511], [4.515, 0.307, 17.218], [2.639, 4.77, 20.776], [8.951, 8.348, 24.466], [1.146, 7.841, 19.443], [10.248, 3.097, 24.094], [2.337, 8.35, 22.993], [5.0, 3.098, 24.096], [6.472, 10.098, 22.704], [2.201, 2.869, 15.913], [2.96, 2.784, 14.1], [9.0, 6.597, 22.508], [4.104, 10.179, 20.477], [8.951, 1.35, 24.466], [10.248, 6.597, 24.094], [10.249, 10.096, 24.095], [7.585, 1.348, 22.99], [1.57, 4.743, 18.891], [2.511, 8.423, 20.799], [4.107, 3.065, 20.42], [7.956, 2.821, 15.745], [9.0, 10.096, 22.509], [3.702, 8.35, 24.469], [6.055, 3.145, 16.453], [6.657, 8.503, 17.287], [3.702, 4.854, 24.47], [2.336, 4.851, 22.994], [4.079, 6.5, 20.429], [8.164, 10.094, 18.622], [0.892, 4.848, 24.516], [3.702, 1.351, 24.468], [8.952, 4.849, 24.467], [1.223, 6.6, 22.705], [0.646, 6.835, 17.679], [9.002, 3.098, 22.508], [6.145, 8.347, 24.514], [0.211, 5.849, 19.996], [6.473, 3.097, 22.705], [0.67, 9.62, 18.497], [4.999, 10.097, 24.095], [9.206, 10.118, 20.411], [7.59, 8.601, 20.849], [6.144, 1.347, 24.517], [8.17, 6.309, 14.142], [1.222, 3.098, 22.707], [1.223, 10.1, 22.706], [7.586, 4.848, 22.99], [7.851, 1.102, 20.836], [2.335, 1.349, 22.994], [6.755, 4.846, 19.105], [8.086, 6.798, 19.087], [7.585, 8.348, 22.991], [1.499, 1.394, 19.073], [3.15, 0.056, 18.715], [5.578, 3.009, 18.787], [3.751, 10.099, 22.51], [4.999, 6.597, 24.094], [6.472, 6.597, 22.703], [3.751, 6.6, 22.51], [7.999, 5.045, 20.826], [0.194, 2.96, 15.664], [0.894, 8.348, 24.518], [0.05, 1.003, 20.264], [2.654, 1.356, 20.837], [6.853, 1.389, 19.175], [5.222, 4.785, 20.562], [0.328, 3.174, 18.331], [0.894, 1.347, 24.518], [2.742, 6.539, 18.928], [6.144, 4.846, 24.516], [5.047, 8.331, 20.59], [9.601, 0.049, 16.316], [6.602, 8.243, 19.255], [0.697, 10.01, 16.748], [6.448, 4.89, 17.165], [6.477, 0.964, 17.04], [4.833, 3.422, 11.901], [1.564, 6.701, 16.094], [2.769, 3.057, 18.868], [8.061, 3.032, 18.413], [8.863, 8.023, 16.013], [10.019, 8.155, 20.564], [5.323, 3.981, 14.815], [5.236, 1.374, 20.647], [9.298, 3.451, 16.819], [4.309, 8.057, 14.883], [0.195, 6.448, 14.841], [7.088, 9.981, 14.77], [7.869, 9.655, 16.47], [2.016, 4.773, 16.724], [9.116, 6.454, 20.562], [4.648, 2.956, 13.599], [5.595, 10.092, 18.973], [3.387, 6.787, 15.621], [10.12, 8.408, 9.841], [2.638, 5.81, 10.063], [5.598, 6.627, 18.987], [1.674, 1.006, 16.837]]}, "structure_after_r2SCAN": {"cell_angstrom": [10.5, 10.5, 30.0], "elements": "O Si O Si O O O O O O Si O Si O O O O Si O Si O O O Si O O Si O O O O Si Si Si O O Si O Si O O O O O O O Si Si Si O Si O Si Si O Si O O O O Si O Si Si O O O O O O Si O O Hf O O Hf Hf Hf Hf O Hf O O Hf O Hf Hf Hf Hf O Hf O O O Hf O O Hf Hf O O O O O O O O O O O Hf Hf O O O O O Hf O Hf Hf O Hf Hf O O O Hf O O O O O O O Hf O O O O O O O Nb Ge O O O Nb O O O O O O Nb Ge O O Nb O Ge Ge O O O O O O", "tags": "01110011101001001010010001100110000011100011000111010000011110111111101121121222211212222111122112211222212212121121222121121112222112111112121111111111111111111111111111", "positions_angstrom": [[3.092, 1.121, 7.848], [0.727, 9.34, 10.673], [5.252, 5.52, 10.172], [6.157, 8.692, 11.291], [2.183, 6.984, 6.057], [3.866, 6.94, 8.097], [1.637, 2.22, 9.864], [9.362, 5.294, 16.368], [3.603, 8.708, 13.514], [9.058, 6.115, 8.766], [3.222, 7.99, 12.134], [5.565, 9.463, 7.69], [1.804, 0.98, 8.813], [9.954, 3.694, 10.193], [3.583, 2.873, 6.034], [0.832, 9.074, 6.695], [8.611, 1.508, 10.478], [8.568, 6.41, 7.256], [1.734, 10.142, 9.692], [7.041, 9.083, 8.251], [3.903, 4.361, 8.331], [5.99, 7.29, 14.361], [1.005, 6.893, 8.368], [4.42, 4.039, 6.817], [9.868, 6.897, 6.366], [2.711, 6.449, 12.473], [6.854, 0.375, 13.409], [9.535, 0.22, 5.687], [8.294, 2.97, 8.316], [0.08, 2.094, 12.125], [4.589, 8.146, 11.213], [8.001, 0.454, 6.22], [0.483, 0.132, 6.422], [3.167, 1.306, 6.243], [6.786, 10.088, 5.482], [8.024, 4.979, 6.633], [9.324, 6.518, 15.27], [7.163, 7.672, 12.043], [5.952, 4.5, 11.245], [7.524, 7.674, 7.497], [7.779, 2.079, 6.041], [0.487, 0.898, 7.869], [6.834, 8.93, 9.839], [6.426, 5.306, 12.548], [7.997, 10.326, 7.749], [5.934, 3.531, 7.023], [3.774, 6.914, 6.453], [8.497, 3.027, 9.899], [0.726, 3.01, 10.958], [1.847, 8.592, 11.56], [7.532, 3.424, 6.965], [4.59, 9.361, 15.894], [3.947, 5.738, 9.204], [5.308, 9.598, 6.092], [4.627, 8.132, 5.741], [0.841, 7.464, 6.844], [4.285, 0.281, 5.675], [5.745, 1.458, 13.862], [6.195, 10.047, 12.18], [10.213, 10.155, 11.624], [9.399, 1.028, 11.822], [4.343, 5.45, 5.989], [10.344, 6.834, 9.504], [1.787, 5.654, 11.384], [7.244, 3.801, 10.566], [0.322, 6.195, 10.919], [1.684, 8.666, 15.83], [1.615, 4.105, 11.745], [8.297, 0.97, 12.984], [1.712, 0.873, 5.61], [6.975, 6.626, 13.268], [4.304, 2.114, 16.486], [4.023, 3.107, 22.416], [4.764, 0.284, 17.132], [2.89, 4.771, 20.686], [9.224, 8.353, 24.371], [1.387, 7.827, 19.349], [10.52, 3.102, 23.999], [2.609, 8.354, 22.898], [5.272, 3.102, 24.0], [6.744, 10.102, 22.609], [2.386, 2.847, 15.878], [3.088, 2.727, 14.051], [9.273, 6.601, 22.413], [4.359, 10.185, 20.382], [9.223, 1.355, 24.371], [10.52, 6.602, 23.999], [10.522, 10.101, 24.0], [7.858, 1.352, 22.895], [1.804, 4.725, 18.799], [2.77, 8.414, 20.694], [4.367, 3.069, 20.329], [8.154, 2.821, 15.637], [9.272, 10.101, 22.414], [3.975, 8.355, 24.374], [6.256, 3.143, 16.365], [6.891, 8.496, 17.225], [3.974, 4.859, 24.375], [2.608, 4.855, 22.899], [4.311, 6.502, 20.329], [8.414, 10.111, 18.518], [1.165, 4.852, 24.421], [3.974, 1.356, 24.373], [9.224, 4.854, 24.372], [1.495, 6.604, 22.61], [0.862, 6.85, 17.578], [9.274, 3.103, 22.412], [6.417, 8.352, 24.419], [0.448, 5.83, 19.894], [6.746, 3.102, 22.61], [0.91, 9.584, 18.397], [5.272, 10.102, 24.0], [9.46, 10.116, 20.309], [7.841, 8.623, 20.753], [6.416, 1.352, 24.422], [8.359, 6.25, 14.012], [1.495, 3.103, 22.612], [1.495, 10.104, 22.611], [7.859, 4.852, 22.895], [8.129, 1.101, 20.733], [2.607, 1.354, 22.899], [6.988, 4.865, 19.023], [8.321, 6.804, 19.01], [7.858, 8.353, 22.896], [1.755, 1.39, 18.982], [3.392, 0.05, 18.625], [5.837, 3.023, 18.697], [4.023, 10.104, 22.415], [5.271, 6.602, 23.999], [6.744, 6.602, 22.608], [4.024, 6.605, 22.415], [8.26, 5.031, 20.725], [0.388, 2.902, 15.574], [1.166, 8.353, 24.423], [0.342, 0.959, 20.193], [2.927, 1.363, 20.741], [7.117, 1.388, 19.084], [5.471, 4.794, 20.482], [0.581, 3.15, 18.218], [1.166, 1.352, 24.423], [2.972, 6.518, 18.83], [6.416, 4.851, 24.421], [5.304, 8.327, 20.504], [9.824, 0.0, 16.21], [6.84, 8.238, 19.184], [0.922, 9.977, 16.654], [6.73, 4.868, 17.072], [6.708, 0.962, 16.951], [4.919, 3.383, 11.862], [1.748, 6.679, 15.983], [3.024, 3.059, 18.777], [8.333, 2.991, 18.322], [9.04, 7.992, 15.877], [10.261, 8.139, 20.466], [5.453, 3.962, 14.752], [5.503, 1.379, 20.547], [9.502, 3.431, 16.711], [4.502, 8.02, 14.834], [0.391, 6.443, 14.705], [7.232, 9.951, 14.713], [8.089, 9.633, 16.38], [2.209, 4.762, 16.636], [9.371, 6.444, 20.473], [4.764, 2.919, 13.557], [5.839, 10.088, 18.888], [3.586, 6.741, 15.55], [10.163, 8.408, 9.864], [2.642, 5.83, 10.058], [5.823, 6.623, 18.888], [1.879, 0.974, 16.765]]}, "run_times": ["melt and quench of 2 cells with the learned potential PET-MAD, 64 runs (170 atoms): 2,487 to 5,472 s each on 4 vCPUs (AMD EPYC, Intel Xeon).", "r²SCAN relaxation, 128 runs (170 atoms): 121 to 1,749 s each on 16 vCPUs (AMD EPYC, Intel Xeon).", "HSE06 single point, 4 runs (170 atoms): 461 to 986 s each on 16 vCPUs (AMD EPYC, Intel Xeon)."]}